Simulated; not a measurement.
{"formula": "Ba2FeScO5", "space_group": "Cmc2_1", "property": "Bader charges", "method": {"name": "r²SCAN+U (U = 2.5 eV on Fe), with Bader's analysis of the density", "program": "our DFT code", "known_error": "In our tests on over 100 crystals, our DFT code's and VASP's mean charges of an element differed by 0.01 e in the median, and by about 0.3 e at most, in perchlorates, where our DFT code's match a calculation with all the electrons."}, "notes": ["Sites are numbered by element in the order of the structure's list, and are given only where an element's atoms differ by 0.05 e or more.", "A Bader charge is not an oxidation state: in a salt it's usually smaller, and in an alloy it also counts how the atoms share the space.", "Our own script averages the atoms' charges, and gives any maximum of the density on a bond between two like atoms of a non-metal or metalloid to those atoms.", "The remaining notes are on the crystal's structure and ground state.", "In our tests on oxides, the gap in r²SCAN with a U missed measured ones by 0.5 eV on average, and was about as often too wide as too narrow.", "r²SCAN+U can choose the wrong magnetic order, or give one to a crystal that really has none."], "values": {"mean_charges_e": {"Ba": 1.55, "Fe": 1.73, "Sc": 2.03, "O": -1.37}, "charges_of_unlike_sites_e": {"O1": -1.34, "O2": -1.42, "O3": -1.38, "O4": -1.39, "O5": -1.33}, "mean_basin_volumes_Å3": {"Ba": 22.7, "Fe": 9.7, "Sc": 8.9, "O": 15.3}}, "structure": {"cell": {"a": 3.41, "b": 15.063, "c": 10.942}, "sites": [["Ba", "4a", 0, 0.1125, 0], ["Ba", "4a", 0, 0.1338, 0.3665], ["Fe", "4a", 0, 0.4422, 0.2329], ["Sc", "4a", 0, 0.2118, 0.6563], ["O", "4a", 0, 0.0541, 0.6538], ["O", "4a", 0, 0.2891, 0.0378], ["O", "4a", 0, 0.3198, 0.2857], ["O", "4a", 0, 0.3406, 0.6777], ["O", "4a", 0, 0.499, 0.3814]], "relaxed_in": "r²SCAN+U (U = 2.5 eV on Fe)", "starting_structure": "a calculated one from the Alexandria database"}, "ground_state": {"method": "r²SCAN+U", "program": "our DFT code", "energy_above_hull_meV_per_atom": 93, "magnetic_order": "antiferromagnetic"}, "notes_on_the_results": {"notes": ["The remaining notes are on the crystal's structure and ground state.", "The crystal lies 93 meV per atom above another structure of this formula, one built by analogy with a form of Ba₂YFeO₅, in space group P2_1/m."]}, "run_times": {"this_property": ["Our DFT code, r²SCAN+U single point with Bader charges (36 atoms, 72 k-points, spin-polarised): 56 s on 16 vCPUs (AMD EPYC)."]}}